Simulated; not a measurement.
{"material": "Ni(001) on Li₂O(111) (antifluorite structure)", "family": "metal films on oxides and halides", "design": {"metal": "Ni(001)", "substrate": "Li2O(111)"}, "interface": "Ni(001) on Li₂O(111) (antifluorite structure)", "metal_structure": "fcc", "model": "A clean film on a clean face, at 0 K. It is strained to a common cell with at least six of its atoms to a layer, and never to a smaller one or a multiple of that, even where the two lattices match, so it usually meets the face at many different sites. The work of adhesion is the work to part them, or twice the metal's surface energy if that is less. The contact angle follows from it by the Young–Dupré equation.", "method": "r²SCAN+rVV10 with PAW at 450 eV, in the DFT code. The learned potential PET-MAD searched for the face's reconstruction and the film's placing, and DFT relaxed the lowest that it found, with the ceramic's lower half held and the film's outer layers rigid. There is no dipole correction. Each material's crystal and surface energy, and an insulator's band edges, were calculated once beforehand, and aren't among this design's timed runs.", "check_against_measurements": {"summary": "The work of adhesion was compared with published wetting, mostly read at second hand (Harding 1970, Ogino 1973, Li 1992, Gladkikh 2015, and others). Nearly all is of liquid drops, whose works were divided by 0.78, the median ratio of the liquids' measured tensions to the calculated surface energies. On 46 pairs, changes were 0.73 J/m² off, against 0.84 for predicting none, but changes of substrate alone were no better than predicting none, and Fe, Co and Ni on silica came out about 1 J/m² too low. So the least change is supported only for a change of metal. A single contact angle, fitted to all pairs, does better, at 0.60. Pairs that reacted in the laboratory were left out, though some are allowed here, such as Ti on MgO. The angle was not scored, and the height and the barrier are unchecked. Three pairs that were found later, on Y₂O₃ and BaTiO₃, were missed by 0.4 to 0.6 J/m², and leave those figures nearly as they are. Only 16 of the listed crystals were compared, so the rest are unchecked, as are films of Sb, Bi and compounds.", "properties": {"work of adhesion": {"bar": "missed, with an error in a change of 0.73 J/m² where at most 0.45 was allowed, and 73% of signs right where 80% were needed", "least_change_taken_as_resolved": "0.8 J/m²"}}, "failed": {"a work of adhesion's change between two substrates": "an error in a change of 0.68 J/m², against a bar of 0.45 and 0.60 for predicting no change"}}, "warnings": ["The pair was screened for reactions by a potential with no spin, which can miss this metal's."], "work_of_adhesion_J_per_m2": 0.87, "work_to_part_J_per_m2": 0.87, "work_to_part_before_sides_relax_J_per_m2": 1.49, "work_to_part_by_PET_MAD_J_per_m2": 0.54, "given_back_as_sides_relax_J_per_m2": {"film": 0.32, "ceramic": 0.3}, "contact_angle_degrees": 134, "metal_surface_energy_J_per_m2": 2.91, "ceramic_surface_energy_mean_of_both_faces_J_per_m2": 0.76, "first_layer_above_highest_ceramic_atom_angstrom": 2.14, "first_layer_to_nearest_ceramic_atom": {"Ni–Li": {"least_angstrom": 2.45, "mean_angstrom": 2.63, "film_atoms": 11, "film_atoms_near_the_least": 9, "near_means_within_angstrom": 0.35}, "Ni–O": {"least_angstrom": 1.98, "mean_angstrom": 3.16, "film_atoms": 11, "film_atoms_near_the_least": 2, "near_means_within_angstrom": 0.35}}, "in_the_top_angstrom_of_a_cell_of_the_bare_face": "1 Li and 1 O", "area_angstrom2": 63.1, "film_principal_strains": [0.0257, -0.0694], "angle_as_laid_between_film_shortest_in_plane_bond_and_face_shortest_repeat_degrees": 5.8, "k_mesh": [5, 2, 1], "electron_barrier_with_HSE06_edges_eV": 4.46, "ceramic_HSE06_gap_on_its_mesh_eV": 6.67, "barrier_range_over_the_middle_atoms_eV": 0.81, "barrier_definition": "The bulk's HSE06 conduction edge, lined up on the electrostatic potential at the slab's middle atoms, less the slab's r²SCAN+rVV10 Fermi level. The range is the span of those atoms' line-ups. That span is between single sites of a thin, relaxed slab, and isn't the mean's error. In 173 test designs the innermost atoms alone moved the mean by at most about 0.25 eV.", "bulk_HSE06_and_r2SCAN_edges_seconds_on_16_CPUs": 6, "structure_relaxed_by_PET_MAD": {"cell_angstrom": [[4.839, 2.794, 0.0], [-8.064, 8.381, 0.0], [0.0, 0.0, 27.846]], "elements": ["Li", "Li", "Li", "Li", "Li", "Li", "Li", "O", "O", "O", "O", "O", "O", "O", "Li", "Li", "Li", "Li", "Li", "Li", "Li", "Li", "Li", "Li", "Li", "Li", "Li", "Li", "O", "O", "O", "O", "O", "O", "O", "Li", "Li", "Li", "Li", "Li", "Li", "Li", "Li", "Li", "Li", "Li", "Li", "Li", "Li", "O", "O", "O", "O", "O", "O", "O", "Li", "Li", "Li", "Li", "Li", "Li", "Li", "Li", "Li", "Li", "Li", "Li", "Li", "Li", "O", "O", "O", "O", "O", "O", "O", "Li", "Li", "Li", "Li", "Li", "Li", "Li", "Ni", "Ni", "Ni", "Ni", "Ni", "Ni", "Ni", "Ni", "Ni", "Ni", "Ni", "Ni", "Ni", "Ni", "Ni", "Ni", "Ni", "Ni", "Ni", "Ni", "Ni", "Ni", "Ni", "Ni", "Ni", "Ni", "Ni", "Ni", "Ni", "Ni", "Ni", "Ni", "Ni", "Ni", "Ni", "Ni", "Ni", "Ni", "Ni", "Ni", "Ni", "Ni", "Ni", "Ni"], "positions_angstrom": [[-6.456, 7.446, 5.5], [-0.005, 7.446, 5.5], [-3.231, 7.446, 5.5], [1.608, 4.652, 5.5], [-1.618, 4.652, 5.5], [-4.844, 10.239, 5.5], [-0.005, 1.859, 5.5], [-3.229, 9.308, 6.133], [-1.616, 6.515, 6.133], [-4.842, 6.515, 6.133], [-0.004, 3.721, 6.133], [-3.229, 3.721, 6.133], [-6.455, 9.308, 6.133], [3.222, 3.721, 6.133], [-4.843, 8.378, 6.797], [-3.23, 5.585, 6.797], [-1.618, 8.378, 6.797], [-1.618, 2.791, 6.797], [-0.005, 5.585, 6.797], [4.834, 2.791, 6.797], [1.608, 2.791, 6.797], [-3.226, 9.31, 8.118], [-1.613, 6.516, 8.118], [-4.839, 6.516, 8.118], [-0.0, 3.723, 8.118], [-3.226, 3.723, 8.118], [-6.452, 9.31, 8.118], [3.226, 3.723, 8.118], [-4.837, 8.381, 8.782], [-3.224, 5.588, 8.782], [-1.611, 8.381, 8.782], [-1.611, 2.794, 8.782], [0.002, 5.588, 8.782], [-8.062, 8.381, 8.782], [1.615, 2.794, 8.782], [-6.451, 7.45, 9.442], [0.0, 7.45, 9.442], [-3.226, 7.45, 9.442], [1.613, 4.656, 9.442], [-1.613, 4.656, 9.442], [3.226, 1.862, 9.442], [0.0, 1.862, 9.442], [-4.848, 8.365, 10.77], [-3.231, 5.595, 10.754], [-1.607, 8.373, 10.762], [-1.607, 2.789, 10.751], [0.008, 5.593, 10.734], [-0.01, 0.007, 10.771], [1.615, 2.799, 10.761], [-6.497, 7.461, 11.503], [0.004, 7.465, 11.387], [-3.234, 7.481, 11.449], [1.634, 4.651, 11.385], [-1.6, 4.664, 11.381], [-4.844, 10.203, 11.501], [0.031, 1.84, 11.446], [-3.246, 9.309, 12.028], [-1.589, 6.512, 12.052], [-4.875, 6.528, 12.103], [0.011, 3.746, 12.046], [-3.205, 3.741, 12.036], [1.615, 0.922, 12.063], [3.226, 3.702, 12.097], [-6.51, 7.391, 13.639], [0.034, 7.433, 13.36], [-3.192, 7.326, 13.432], [1.626, 4.706, 13.345], [-1.586, 4.67, 13.372], [3.209, 1.893, 13.635], [-0.049, 1.938, 13.427], [-3.257, 9.353, 14.516], [-1.588, 6.507, 13.984], [-4.844, 6.493, 14.005], [0.022, 3.754, 13.967], [-3.198, 3.73, 13.975], [1.625, 0.946, 14.48], [3.226, 3.755, 14.012], [-4.801, 8.195, 14.786], [-3.183, 5.487, 14.773], [-1.467, 8.204, 14.844], [-1.623, 2.855, 14.74], [0.058, 5.593, 14.727], [-0.138, 0.21, 14.935], [1.558, 3.009, 14.79], [-3.612, 13.162, 17.109], [-4.994, 11.247, 17.032], [-1.496, 12.237, 16.449], [-5.632, 14.396, 17.162], [-7.058, 12.383, 17.134], [-7.578, 15.692, 17.153], [-4.2, 16.425, 17.153], [-9.51, 16.974, 17.255], [-6.108, 17.771, 17.154], [-11.536, 17.772, 16.468], [-8.148, 18.87, 17.161], [-2.005, 13.494, 18.792], [-3.47, 11.493, 18.792], [-4.95, 9.508, 18.69], [-3.929, 14.783, 18.845], [-5.391, 12.756, 18.844], [-5.862, 16.059, 18.846], [-7.327, 14.026, 18.848], [-7.773, 17.326, 18.884], [-9.254, 15.287, 18.868], [-9.694, 18.651, 18.86], [-11.174, 16.61, 18.841], [-3.73, 13.146, 20.612], [-5.196, 11.114, 20.612], [-1.824, 11.876, 20.612], [-5.636, 14.416, 20.612], [-7.102, 12.384, 20.612], [-7.542, 15.685, 20.612], [-4.17, 16.447, 20.612], [-9.448, 16.955, 20.612], [-6.076, 17.717, 20.612], [-11.354, 18.225, 20.612], [-7.982, 18.987, 20.612], [-2.044, 13.527, 22.346], [-3.51, 11.495, 22.346], [-4.976, 9.463, 22.346], [-3.95, 14.796, 22.346], [-5.416, 12.765, 22.346], [-5.856, 16.066, 22.346], [-7.322, 14.035, 22.346], [-7.762, 17.336, 22.346], [-9.228, 15.304, 22.346], [-9.668, 18.606, 22.346], [-11.134, 16.574, 22.346]]}, "structure_relaxed_by_DFT": {"cell_angstrom": [[4.839, 2.794, 0.0], [-8.064, 8.381, 0.0], [0.0, 0.0, 27.846]], "elements": ["Li", "Li", "Li", "Li", "Li", "Li", "Li", "O", "O", "O", "O", "O", "O", "O", "Li", "Li", "Li", "Li", "Li", "Li", "Li", "Li", "Li", "Li", "Li", "Li", "Li", "Li", "O", "O", "O", "O", "O", "O", "O", "Li", "Li", "Li", "Li", "Li", "Li", "Li", "Li", "Li", "Li", "Li", "Li", "Li", "Li", "O", "O", "O", "O", "O", "O", "O", "Li", "Li", "Li", "Li", "Li", "Li", "Li", "Li", "Li", "Li", "Li", "Li", "Li", "Li", "O", "O", "O", "O", "O", "O", "O", "Li", "Li", "Li", "Li", "Li", "Li", "Li", "Ni", "Ni", "Ni", "Ni", "Ni", "Ni", "Ni", "Ni", "Ni", "Ni", "Ni", "Ni", "Ni", "Ni", "Ni", "Ni", "Ni", "Ni", "Ni", "Ni", "Ni", "Ni", "Ni", "Ni", "Ni", "Ni", "Ni", "Ni", "Ni", "Ni", "Ni", "Ni", "Ni", "Ni", "Ni", "Ni", "Ni", "Ni", "Ni", "Ni", "Ni", "Ni", "Ni", "Ni"], "positions_angstrom": [[-6.456, 7.446, 5.5], [-0.005, 7.446, 5.5], [-3.231, 7.446, 5.5], [1.608, 4.652, 5.5], [-1.618, 4.652, 5.5], [-4.844, 10.239, 5.5], [-0.005, 1.859, 5.5], [-3.229, 9.308, 6.133], [-1.616, 6.515, 6.133], [-4.842, 6.515, 6.133], [-0.004, 3.721, 6.133], [-3.229, 3.721, 6.133], [-6.455, 9.308, 6.133], [3.222, 3.721, 6.133], [-4.843, 8.378, 6.797], [-3.23, 5.585, 6.797], [-1.618, 8.378, 6.797], [-1.618, 2.791, 6.797], [-0.005, 5.585, 6.797], [4.834, 2.791, 6.797], [1.608, 2.791, 6.797], [-3.226, 9.31, 8.118], [-1.613, 6.516, 8.118], [-4.839, 6.516, 8.118], [-0.0, 3.723, 8.118], [-3.226, 3.723, 8.118], [-6.452, 9.31, 8.118], [3.226, 3.723, 8.118], [-4.837, 8.381, 8.782], [-3.224, 5.588, 8.782], [-1.611, 8.381, 8.782], [-1.611, 2.794, 8.782], [0.002, 5.588, 8.782], [-8.062, 8.381, 8.782], [1.615, 2.794, 8.782], [-6.451, 7.45, 9.442], [0.0, 7.45, 9.442], [-3.226, 7.45, 9.442], [1.613, 4.656, 9.442], [-1.613, 4.656, 9.442], [3.226, 1.862, 9.442], [0.0, 1.862, 9.442], [-4.848, 8.368, 10.768], [-3.236, 5.596, 10.75], [-1.617, 8.376, 10.761], [-1.609, 2.788, 10.746], [0.004, 5.591, 10.731], [-0.011, 0.001, 10.769], [1.612, 2.795, 10.761], [-6.501, 7.457, 11.492], [-0.004, 7.46, 11.379], [-3.241, 7.476, 11.438], [1.625, 4.653, 11.375], [-1.608, 4.66, 11.375], [-4.853, 10.205, 11.493], [0.023, 1.841, 11.432], [-3.256, 9.306, 12.061], [-1.603, 6.51, 12.043], [-4.877, 6.524, 12.088], [0.004, 3.743, 12.038], [-3.209, 3.739, 12.025], [1.604, 0.914, 12.068], [3.224, 3.711, 12.082], [-6.532, 7.388, 13.588], [0.025, 7.426, 13.336], [-3.206, 7.349, 13.429], [1.616, 4.702, 13.326], [-1.594, 4.667, 13.359], [3.179, 1.881, 13.576], [-0.03, 1.926, 13.417], [-3.285, 9.337, 14.416], [-1.602, 6.496, 13.971], [-4.861, 6.48, 13.979], [0.013, 3.753, 13.956], [-3.212, 3.727, 13.959], [1.585, 0.935, 14.418], [3.208, 3.759, 13.982], [-4.843, 8.178, 14.756], [-3.199, 5.493, 14.744], [-1.47, 8.198, 14.806], [-1.625, 2.846, 14.705], [0.043, 5.593, 14.709], [-0.178, 0.196, 14.876], [1.564, 3.021, 14.775], [-3.638, 13.132, 17.136], [-4.996, 11.158, 17.102], [-1.539, 12.23, 16.411], [-5.618, 14.411, 17.151], [-7.05, 12.374, 17.141], [-7.549, 15.712, 17.153], [-4.171, 16.452, 17.156], [-9.478, 16.986, 17.236], [-6.088, 17.778, 17.147], [-11.508, 17.739, 16.39], [-8.119, 18.92, 17.186], [-2.002, 13.496, 18.796], [-3.46, 11.487, 18.838], [-4.958, 9.482, 18.776], [-3.925, 14.794, 18.846], [-5.387, 12.765, 18.844], [-5.845, 16.076, 18.85], [-7.311, 14.035, 18.851], [-7.752, 17.338, 18.886], [-9.23, 15.302, 18.87], [-9.682, 18.642, 18.872], [-11.145, 16.622, 18.835], [-3.718, 13.153, 20.644], [-5.185, 11.121, 20.644], [-1.812, 11.883, 20.644], [-5.624, 14.422, 20.644], [-7.091, 12.391, 20.644], [-7.531, 15.692, 20.644], [-4.158, 16.454, 20.644], [-9.437, 16.962, 20.644], [-6.064, 17.724, 20.644], [-11.343, 18.232, 20.644], [-7.97, 18.994, 20.644], [-2.032, 13.534, 22.377], [-3.498, 11.502, 22.377], [-4.965, 9.47, 22.377], [-3.938, 14.804, 22.377], [-5.404, 12.772, 22.377], [-5.844, 16.073, 22.377], [-7.31, 14.042, 22.377], [-7.75, 17.343, 22.377], [-9.217, 15.311, 22.377], [-9.656, 18.613, 22.377], [-11.123, 16.581, 22.377]]}, "run_times": ["search of a film's placings with PET-MAD (128 atoms): 129 s on 16 vCPUs (AMD EPYC).", "r²SCAN+rVV10 relaxation of a slab (128 atoms): 329 s on 60 vCPUs (AMD EPYC).", "r²SCAN+rVV10 relaxation of a slab, 4 runs (44 to 84 atoms): 31 to 1,187 s each on 16 vCPUs (AMD EPYC).", "r²SCAN+rVV10 levels of a slab (128 atoms): 102 s on 60 vCPUs (AMD EPYC)."]}